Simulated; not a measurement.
{"formula": "AgNpSbS4", "space_group": "Imma", "property": "magnetic ground state among collinear orders", "method": {"name": "r²SCAN+rVV10", "program": "dft", "known_error": "On compounds of Ce, Yb and the actinides in our tests, it told rightly whether a magnet has a net moment or is an antiferromagnet in 29 of 41, and gave moments to 30 of 43 that have no magnetic order."}, "notes": ["The moments are spins alone, and a site's is that within a sphere whose radius is about 0.4 of its atom's shortest bond.", "A label such as S1 counts that element's sites, in the structure's order.", "The values with spin–orbit coupling rest on a further run, with no atom moved and the spins started along c. All the others leave it out. A small change in an actinide's spin doesn't show that the coupling matters little.", "A partly filled 5f shell has several states in r²SCAN, and a calculation can end in one that is up to 0.1 eV per atom above the lowest, with another gap and another ranking of the magnetic orders.", "The moments on neptunium are the spins alone, without the orbital moment, which opposes the spin and is usually as large or larger. The real moments on neptunium, and their order, may be quite different, or they may vanish.", "This is the lowest state found from eight collinear starts.", "r²SCAN puts the filled 5f levels of neptunium too high and the empty ones too low, so the real gap may be much wider than r²SCAN's."], "caution": "Some of these results are doubtful; see the notes after them.", "structure": {"cell": {"a": 7.749, "b": 8.039, "c": 11.253}, "sites": [["Ag", "4e", 0, 0.25, 0.6293], ["Np", "4a", 0, 0, 0], ["Sb", "4c", 0.25, 0.25, 0.25], ["S", "8h", 0, 0.0084, 0.238], ["S", "8i", 0.2344, 0.25, 0.007]], "relaxed_in": "r²SCAN+rVV10", "starting_structure": "a calculated one from the Alexandria database"}, "values": {"magnetic_order": "antiferromagnetic", "kind_of_order_is_decided_in_this_method": true, "net_moment_μB_per_formula_unit": 0.0, "site_moments_μB": {"Np": [2.96, -2.96], "S1": [0.04, -0.04], "S2": [0.05, -0.05]}, "with_spin_orbit": {"sizes_of_spin_moments_μB": {"Np": 2.8}}, "without_it_on_the_same_k_points": {"sizes_of_spin_moments_μB": {"Np": 2.96}}, "list_of_orders": null}, "ground_state": {"method": "r²SCAN+rVV10", "program": "dft", "energy_above_hull_meV_per_atom": 44}, "notes_on_the_results": {"notes": ["Spins are parallel out to 4.02 Å, and opposed in all of the Np–Np pairs at 6.83 Å and in none at 7.75 Å. The spins form alternating (001) layers, 5.6 Å apart.", "The runs that ranked the magnetic orders may have filled the f orbitals differently, so their differences in energy aren't given.", "The ground state's band edges weren't searched for again with spin–orbit coupling, so its gap with that may be too wide.", "A run with spin–orbit coupling can settle in several states, so it was started both afresh and from the saved density of a run without the coupling. The fresh start was repeated, since it first lost the moments, and that repeat started from larger moments. The start from the density gives the values with the coupling, since it ended 121 meV per Np atom below that repeat, which had a gap of 0.81 eV. These starts can't rule out a still lower state. Each run that read the density was on the DFT code, and its time includes a repeat of the run that saved it."]}}